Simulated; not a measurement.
{"formula": "Ca7SeBr12", "space_group": "R-3", "property": "refractive index and optical absorption", "method": {"name": "r²SCAN+rVV10 by independent particles, moved to HSE06's gap, without excitons, local fields, phonons or spin–orbit coupling", "program": "dft", "known_error": "In our tests on 54 crystals with direct gaps over 1.2 eV, it missed the refractive index measured below the gap by 3% on average, while Abbe numbers were about a quarter too high, and absorption near the edge was often only half the measured."}, "notes": ["Coordinates of k are in the reciprocal axes of the conventional cell.", "The remaining notes are on the crystal's structure and ground state.", "The gap of a halide in r²SCAN+rVV10 is typically 25 to 35% too narrow, by our tests."], "caution": "Some of these results are doubtful; see the notes after them.", "structure": {"cell": {"a": 14.854, "c": 10.212}, "sites": [["Ca", "3a", 0, 0, 0], ["Ca", "18f", 0.0453, 0.1812, 0.3314], ["Se", "3b", 0, 0, 0.5], ["Br", "18f", 0.0284, 0.5864, 0.1606], ["Br", "18f", 0.0452, 0.1731, 0.8308]], "relaxed_in": "r²SCAN+rVV10", "starting_structure": "a calculated one from the Alexandria database"}, "values": {"refractive_index_at_long_wavelengths": 1.79, "electronic_permittivity": 3.19, "refractive_index_at_589_nm": 1.82, "birefringence_at_long_wavelengths": 0.005, "birefringence_at_589_nm": 0.006, "abbe_number": 32, "onset_of_direct_absorption_at_1_per_μm_eV": 5.47, "onset_above_band_gap_eV": 0.1, "onset_of_direct_absorption_at_10_per_μm_eV": 5.67, "direct_absorption_at_589_nm_per_μm": 0, "efficiency_of_an_ideal_solar_cell_0.5_μm_thick_by_direct_absorption_percent": 0.0}, "ground_state": {"method": "r²SCAN+rVV10", "program": "dft", "energy_above_hull_meV_per_atom": 20, "magnetic_order": "none"}, "notes_on_the_results": {"notes": ["Every transition is moved up by 0.75 eV, which makes the least direct gap 5.45 eV, as in HSE06. The band gap in HSE06 is 5.36 eV, and without phonons nothing is absorbed between the two.", "The transition across r²SCAN+rVV10's least direct gap, at the zone-boundary point k = (0.5, 0.5, 0), is weak: its Kane energy 2|p|²/m is 0.33 eV, as a mean over polarisations (0.38 across c and 0.24 along c). The first transition at that point whose mean Kane energy is 1 eV or more lies 0.95 eV higher.", "The polarisations' onsets lie close together: their spread, from where one reaches 1 per μm to where all do, is 0.03 eV.", "Up to 12 eV, the mean ε₂, smoothed by 0.1 eV, has peaks of 5.3 at 7.2 eV and 4.8 at 8.7 eV.", "Spin–orbit coupling, which is left out, narrows the least direct gap by 0.10 eV, and may move the onsets by as much.", "The onsets share the error of HSE06's gap. In our tests on crystals other than halides to which it gave 4 to 6 eV, HSE06 missed 14 measured band gaps by 0.4 eV on average, nearly always too narrow, and 28 edges of absorption by as much, either way."]}, "run_times": {"this_property": ["HSE06 single point (20 atoms, 2×2×2 k-mesh): 19 s on 16 vCPUs (Intel Xeon).", "r²SCAN+rVV10 single point with independent-particle optics (20 atoms, 3×3×3 k-mesh, 232 bands, k·p interpolation between the k-points): 3.1 min on 4 vCPUs (Intel Xeon).", "r²SCAN+rVV10 single point with independent-particle optics (20 atoms, 3×3×3 k-mesh, 1 k-point for the optics, 96 empty bands): 66 s on 4 vCPUs (Intel Xeon).", "Together these used 22 vCPU-minutes."]}}